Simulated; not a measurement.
{"material": "amorphous Si₀.₇Be₀.₃O₁.₇ on monolayer MoS₂", "family": "amorphous insulators on monolayer channels", "design": {"channel": "MoS2", "host": "Si", "guest": "Be", "share": 0.3, "nitrogen": 0}, "what": "one periodic stack of amorphous Si₀.₇Be₀.₃O₁.₇ and monolayer MoS₂, with two interfaces", "formula": "Be15Mo12H8O89S24Si35", "method": "A stack is periodic, with one perfect trigonal prismatic sheet of 12 formula units between the two faces of a film of the insulator. The film was melted and quenched alone by the learned potential PET-MAD, with every mass set to 25 u, and four hydrogens on each face, which extra anions balance (two H₂O in an oxide). Restraints kept it within 21 Å, the anions apart, and each hydrogen on an anion near its face. That potential, with D3's dispersion, laid the sheet on the film and set the stack's height. Then r²SCAN+rVV10 relaxed its atoms for up to about eight steps at Γ, and r²SCAN at one other k-point lined up the sheet and the film's middle by the potentials at their atoms. The insulator's edges are medians over 6 cells of the glass alone, which PET-MAD quenched and r²SCAN relaxed. They are from PBE0 with 1/ε∞ of exact exchange, in one snapshot of PET-MAD's zero-point and 300 K vibrations. The sheet is cut from the 2H crystal, as r²SCAN+rVV10 relaxes that. Its edges are the free sheet's in HSE06, each moved as spin–orbit coupling moves r²SCAN's. The code is our DFT code, but for the crystal, the spin–orbit shifts and the glass's ε∞, which are VASP's.", "check_against_measurements": {"summary": "This method failed its check, against 20 barriers for holes by photoemission on MoS₂ and WS₂ of one or more layers. A change of insulator was 1.31 eV off (root mean square), where 0.5 was allowed and predicting no change gives 1.28. The values were 1.0 eV off, and the worst, one each of TiO₂ and ZnO, 2.5 eV. Three changes of channel on silica were 0.95 eV off, against 0.57. Six conduction edges by internal photoemission were from 0.4 eV too low to 1.4 eV too high. These figures are from before hydrogen was tethered to the anions in the melt. The channel's gap, which the barrier for electrons subtracts, is unchecked, as are the density, the permittivity and the bonds.", "properties": {}}, "caveats": ["The barriers rest on the dipoles of the film's faces, which the potential and the assumed amount of hydrogen set, and the standard errors leave that out. The potential feels no long-range field, and nothing keeps a film unpolarised. So a stack's barriers are for the film's middle, between faces whose own can differ by 2 eV. An insulator that is grown on a sheet may meet it quite differently, and its screening of the sheet's gap isn't included.", "A stack has a gap if r²SCAN gives it over 0.3 eV at its one k-point. The others are averaged in, and the mean is unsound if they are the majority.", "By our own rule, a cell is partly crystallised if its cations' strongest Bragg peak is over half a perfect crystal's. Glassy ones have 0.15 to 0.4 of it, and some lie between.", "The hybrid's gaps of these glasses can miss those of real films by about 2 eV either way. Silica's is 9.9 eV against a measured 8.9 (Afanas'ev and Stesmans, 2000).", "The quick quench leaves defects in some films, such as molecules of water, or silicon with under four anions."], "against_photoemission": "This very pair wasn't compared. In the check's SiO₂ on monolayer MoS₂, the insulator's conduction edge over the channel's valence edge is 1.41 eV above one group's measured value. In the check's SiO₂ on multilayer MoS₂, the insulator's conduction edge over the channel's valence edge is 0.97 eV above one group's measured value. This design may miss by another amount.", "this_stack": {"electron_barrier_ev": 3.954, "hole_barrier_ev": 3.005, "r2scan_gap_at_one_k_point_ev": 2.097}, "mean_of_all_stacks": {"electron_barrier_ev": 3.12, "hole_barrier_ev": 3.838, "percent_with_a_gap": 87.5}, "partly_crystallised": false, "strongest_bragg_peak_of_the_cations": 0.156, "closest_pair_across_without_hydrogen": {"atoms": "S–Be", "angstrom": 2.3}, "hydrogens_on_no_anion": 0, "oxygens_with_two_or_more_hydrogens": 2, "silicons_with_under_four_anions": 0, "quench_ps": 13.8, "structure_from_learned_potential": {"lattice_angstrom": [[11.0, 0.0, 0.0], [-5.5, 9.526, 0.0], [0.0, 0.0, 26.911]], "sites_fractional": [["Mo", 0.152, 0.6957, 0.0554], ["S", 0.818, 0.3602, 0.9981], ["S", 0.8186, 0.3615, 0.113], ["Mo", 0.3189, 0.0304, 0.0549], ["S", 0.9853, 0.6952, 0.9976], ["S", 0.9852, 0.6952, 0.113], ["Mo", 0.1505, 0.1951, 0.0545], ["S", 0.8201, 0.8631, 0.9968], ["S", 0.8178, 0.8617, 0.1123], ["Mo", 0.318, 0.529, 0.0535], ["S", 0.9844, 0.1946, 0.997], ["S", 0.9853, 0.1949, 0.1129], ["Mo", 0.4865, 0.8639, 0.0542], ["S", 0.1502, 0.5292, 0.997], ["S", 0.153, 0.5289, 0.1124], ["Mo", 0.4849, 0.3619, 0.0542], ["S", 0.1515, 0.0293, 0.9973], ["S", 0.1523, 0.0304, 0.1127], ["Mo", 0.6527, 0.6954, 0.0538], ["S", 0.3176, 0.3612, 0.9963], ["S", 0.3174, 0.3637, 0.1112], ["Mo", 0.8191, 0.0292, 0.0548], ["S", 0.4862, 0.6967, 0.9959], ["S", 0.4856, 0.6961, 0.1105], ["Mo", 0.6517, 0.1948, 0.0552], ["S", 0.3174, 0.8625, 0.9974], ["S", 0.3209, 0.8656, 0.1127], ["Mo", 0.8185, 0.5278, 0.0551], ["S", 0.4859, 0.1952, 0.9969], ["S", 0.4856, 0.1971, 0.1124], ["Mo", 0.9857, 0.8623, 0.0551], ["S", 0.6531, 0.528, 0.9966], ["S", 0.6511, 0.5288, 0.1121], ["Mo", 0.985, 0.3607, 0.0551], ["S", 0.6534, 0.0303, 0.9969], ["S", 0.6523, 0.0288, 0.1127], ["Si", 0.1826, 0.9081, 0.3391], ["O", 0.2641, 0.4248, 0.5757], ["O", 0.5326, 0.0796, 0.3364], ["Si", 0.691, 0.3392, 0.6999], ["Si", 0.4608, 0.1144, 0.2921], ["O", 0.1477, 0.0641, 0.6831], ["O", 0.8761, 0.9948, 0.6839], ["O", 0.5375, 0.7734, 0.5702], ["O", 0.9021, 0.7164, 0.6617], ["Si", 0.9526, 0.4292, 0.7686], ["O", 0.3942, 0.7732, 0.2142], ["O", 0.5714, 0.2613, 0.7421], ["O", 0.6656, 0.6403, 0.6129], ["Be", 0.2271, 0.1798, 0.3061], ["O", 0.2995, 0.8484, 0.4482], ["Si", 0.6407, 0.5712, 0.4872], ["Be", 0.9163, 0.7701, 0.7148], ["O", 0.0733, 0.2083, 0.6317], ["O", 0.4161, 0.3385, 0.2121], ["Si", 0.8747, 0.7156, 0.3222], ["Be", 0.7251, 0.1857, 0.455], ["O", 0.7685, 0.1933, 0.5122], ["O", 0.19, 0.4695, 0.6602], ["O", 0.1154, 0.4187, 0.3202], ["Si", 0.924, 0.3194, 0.5317], ["O", 0.1305, 0.1465, 0.45], ["O", 0.2825, 0.8456, 0.3491], ["O", 0.2861, 0.4099, 0.4795], ["O", 0.83, 0.8196, 0.2965], ["O", 0.5512, 0.1966, 0.562], ["O", 0.2801, 0.9821, 0.5344], ["Si", 0.1308, 0.2915, 0.462], ["Si", 0.4698, 0.8688, 0.5684], ["O", 0.3544, 0.2601, 0.5381], ["O", 0.8297, 0.0807, 0.3196], ["O", 0.6479, 0.3369, 0.3776], ["Si", 0.9405, 0.6003, 0.8595], ["O", 0.3424, 0.7101, 0.707], ["Si", 0.0428, 0.1237, 0.684], ["O", 0.5693, 0.437, 0.451], ["Si", 0.3896, 0.6419, 0.241], ["Si", 0.5431, 0.2922, 0.4274], ["O", 0.1443, 0.9285, 0.886], ["O", 0.6541, 0.9712, 0.8625], ["O", 0.209, 0.8402, 0.8052], ["O", 0.8256, 0.523, 0.5947], ["Si", 0.2128, 0.1288, 0.4037], ["Si", 0.764, 0.5886, 0.6358], ["O", 0.1452, 0.9634, 0.3889], ["Si", 0.699, 0.3815, 0.3189], ["O", 0.6554, 0.2271, 0.6553], ["Si", 0.471, 0.1026, 0.7593], ["O", 0.2388, 0.4997, 0.2333], ["O", 0.4275, 0.6763, 0.299], ["Si", 0.0029, 0.8992, 0.8541], ["O", 0.1045, 0.6721, 0.8807], ["Be", 0.3588, 0.933, 0.4943], ["O", 0.787, 0.5467, 0.3056], ["O", 0.6817, 0.7141, 0.4563], ["O", 0.3371, 0.5004, 0.3743], ["Si", 0.7757, 0.9025, 0.7285], ["Si", 0.1291, 0.3664, 0.6136], ["O", 0.5197, 0.5429, 0.5301], ["O", 0.0609, 0.9656, 0.7994], ["Be", 0.8241, 0.9378, 0.3224], ["O", 0.0753, 0.8213, 0.724], ["O", 0.2847, 0.0618, 0.3043], ["O", 0.8044, 0.7787, 0.7437], ["O", 0.9882, 0.3561, 0.8949], ["O", 0.0811, 0.3419, 0.4134], ["Si", 0.8994, 0.5773, 0.5414], ["O", 0.7814, 0.2929, 0.3145], ["O", 0.519, 0.98, 0.6146], ["O", 0.1011, 0.6447, 0.6614], ["O", 0.1773, 0.6078, 0.3941], ["O", 0.4526, 0.0456, 0.239], ["Be", 0.9448, 0.179, 0.772], ["O", 0.1882, 0.2002, 0.3558], ["Si", 0.1904, 0.839, 0.569], ["O", 0.3766, 0.8852, 0.8803], ["O", 0.6819, 0.4706, 0.6784], ["O", 0.8423, 0.3843, 0.7226], ["O", 0.6679, 0.7582, 0.8285], ["O", 0.5195, 0.0827, 0.8147], ["Si", 0.5302, 0.1321, 0.6183], ["Si", 0.7353, 0.7557, 0.3999], ["Si", 0.1752, 0.4664, 0.3756], ["O", 0.5076, 0.6083, 0.217], ["Si", 0.1822, 0.5881, 0.6932], ["Si", 0.2143, 0.8339, 0.8653], ["O", 0.5063, 0.9678, 0.517], ["O", 0.9276, 0.2909, 0.7983], ["Be", 0.4189, 0.9141, 0.2156], ["Si", 0.7595, 0.9245, 0.8373], ["Si", 0.5033, 0.94, 0.8387], ["O", 0.0431, 0.7267, 0.5439], ["Be", 0.3784, 0.1479, 0.56], ["O", 0.7857, 0.5955, 0.5086], ["O", 0.0197, 0.2665, 0.5041], ["O", 0.2101, 0.2659, 0.2637], ["O", 0.7498, 0.1488, 0.4036], ["O", 0.9074, 0.7287, 0.8535], ["Si", 0.303, 0.7725, 0.3992], ["O", 0.8163, 0.0076, 0.7815], ["O", 0.9699, 0.2733, 0.2482], ["Be", 0.576, 0.6648, 0.5787], ["O", 0.902, 0.9635, 0.8698], ["Be", 0.8633, 0.2178, 0.2907], ["O", 0.5493, 0.2915, 0.287], ["Be", 0.6019, 0.1399, 0.52], ["O", 0.0507, 0.2098, 0.7329], ["Be", 0.799, 0.0611, 0.3769], ["Be", 0.6758, 0.181, 0.3597], ["O", 0.9272, 0.4622, 0.5134], ["Si", 0.4698, 0.8386, 0.7342], ["O", 0.16, 0.8834, 0.6232], ["O", 0.3112, 0.0711, 0.7572], ["Si", 0.4566, 0.6542, 0.3562], ["Be", 0.0679, 0.7608, 0.6645], ["O", 0.6045, 0.6621, 0.3628], ["O", 0.0438, 0.7889, 0.3112], ["O", 0.3804, 0.1949, 0.4135], ["O", 0.8328, 0.4893, 0.8994], ["Si", 0.1647, 0.929, 0.7677], ["O", 0.461, 0.8248, 0.7949], ["O", 0.9884, 0.3553, 0.5871], ["O", 0.6147, 0.8498, 0.7162], ["O", 0.9256, 0.5294, 0.806], ["O", 0.4769, 0.9881, 0.7224], ["O", 0.1088, 0.5206, 0.7465], ["O", 0.5934, 0.2051, 0.462], ["O", 0.4506, 0.7731, 0.39], ["Be", 0.2301, 0.0344, 0.6465], ["O", 0.851, 0.7131, 0.3826], ["Si", 0.1282, 0.3631, 0.2654], ["O", 0.3795, 0.127, 0.6249], ["O", 0.796, 0.9194, 0.3846], ["O", 0.297, 0.7757, 0.5688], ["Si", 0.3521, 0.4006, 0.5328], ["H", 0.5824, 0.6814, 0.1979], ["H", 0.4573, 0.4403, 0.2064], ["H", 0.2988, 0.3007, 0.2374], ["H", 0.4818, 0.3316, 0.2349], ["H", 0.8577, 0.4163, 0.9046], ["H", 0.7058, 0.7194, 0.8046], ["H", 0.0772, 0.4422, 0.8946], ["H", 0.9698, 0.3258, 0.8599]]}, "structure_after_r2scan": {"lattice_angstrom": [[11.0, 0.0, 0.0], [-5.5, 9.526, 0.0], [0.0, 0.0, 26.911]], "sites_fractional": [["Mo", 0.174, 0.7372, 0.0623], ["S", 0.8413, 0.4034, 0.0043], ["S", 0.8412, 0.404, 0.12], ["Mo", 0.3417, 0.0731, 0.0622], ["S", 0.0082, 0.7372, 0.0037], ["S", 0.0072, 0.7375, 0.1199], ["Mo", 0.1744, 0.238, 0.0612], ["S", 0.8431, 0.9054, 0.0029], ["S", 0.8408, 0.904, 0.1191], ["Mo", 0.3414, 0.5725, 0.0605], ["S", 0.0084, 0.2386, 0.0032], ["S", 0.0082, 0.2373, 0.1194], ["Mo", 0.5098, 0.9057, 0.061], ["S", 0.1734, 0.572, 0.0033], ["S", 0.1752, 0.5706, 0.1195], ["Mo", 0.5082, 0.4051, 0.0611], ["S", 0.1753, 0.0714, 0.0035], ["S", 0.1741, 0.0723, 0.1199], ["Mo", 0.6754, 0.738, 0.0604], ["S", 0.3411, 0.4046, 0.0028], ["S", 0.3408, 0.4064, 0.1183], ["Mo", 0.8419, 0.0714, 0.0611], ["S", 0.5088, 0.7394, 0.0022], ["S", 0.5099, 0.739, 0.1176], ["Mo", 0.6746, 0.2375, 0.0617], ["S", 0.3405, 0.9053, 0.0045], ["S", 0.3439, 0.9065, 0.1203], ["Mo", 0.8414, 0.5708, 0.0616], ["S", 0.5076, 0.2375, 0.0035], ["S", 0.5091, 0.24, 0.1196], ["Mo", 0.0086, 0.9046, 0.0616], ["S", 0.6758, 0.5706, 0.0029], ["S", 0.6744, 0.5718, 0.1191], ["Mo", 0.0083, 0.4044, 0.0618], ["S", 0.6756, 0.0722, 0.003], ["S", 0.676, 0.0713, 0.1195], ["Si", 0.1766, 0.8952, 0.3377], ["O", 0.2581, 0.4175, 0.574], ["O", 0.528, 0.059, 0.3287], ["Si", 0.689, 0.3343, 0.6966], ["Si", 0.4522, 0.0974, 0.2865], ["O", 0.1474, 0.0603, 0.6803], ["O", 0.8732, 0.9824, 0.6821], ["O", 0.5359, 0.7658, 0.5661], ["O", 0.9004, 0.7049, 0.6605], ["Si", 0.9472, 0.4227, 0.7672], ["O", 0.3676, 0.7645, 0.2149], ["O", 0.5705, 0.2533, 0.7386], ["O", 0.6703, 0.6396, 0.6092], ["Be", 0.2187, 0.1664, 0.3037], ["O", 0.287, 0.8335, 0.4481], ["Si", 0.6348, 0.5578, 0.4856], ["Be", 0.9149, 0.7591, 0.7137], ["O", 0.0645, 0.198, 0.6289], ["O", 0.436, 0.3639, 0.2184], ["Si", 0.8672, 0.6983, 0.3185], ["Be", 0.7177, 0.1718, 0.4505], ["O", 0.7648, 0.186, 0.5082], ["O", 0.1834, 0.4584, 0.659], ["O", 0.1051, 0.4004, 0.3189], ["Si", 0.92, 0.3106, 0.5289], ["O", 0.127, 0.1344, 0.449], ["O", 0.2747, 0.8314, 0.349], ["O", 0.2828, 0.3991, 0.478], ["O", 0.8185, 0.8008, 0.2931], ["O", 0.5493, 0.1892, 0.5592], ["O", 0.2769, 0.975, 0.5328], ["Si", 0.1276, 0.2795, 0.4609], ["Si", 0.4689, 0.8619, 0.5654], ["O", 0.3492, 0.2517, 0.5384], ["O", 0.8165, 0.0646, 0.3179], ["O", 0.637, 0.3405, 0.3745], ["Si", 0.9415, 0.5989, 0.8594], ["O", 0.3402, 0.6991, 0.707], ["Si", 0.0382, 0.1148, 0.6815], ["O", 0.5579, 0.4196, 0.4519], ["Si", 0.3755, 0.6412, 0.242], ["Si", 0.5363, 0.2813, 0.4239], ["O", 0.1471, 0.9288, 0.884], ["O", 0.6562, 0.9695, 0.8602], ["O", 0.2099, 0.8361, 0.8039], ["O", 0.8241, 0.5151, 0.5919], ["Si", 0.2051, 0.1142, 0.4016], ["Si", 0.7628, 0.5819, 0.6329], ["O", 0.1368, 0.9482, 0.3876], ["Si", 0.6926, 0.3652, 0.3175], ["O", 0.658, 0.2212, 0.6524], ["Si", 0.4719, 0.0946, 0.7563], ["O", 0.2359, 0.49, 0.2337], ["O", 0.4157, 0.6766, 0.2999], ["Si", 0.0061, 0.8984, 0.8518], ["O", 0.1048, 0.6714, 0.8804], ["Be", 0.3527, 0.9227, 0.4928], ["O", 0.7826, 0.5301, 0.301], ["O", 0.6738, 0.6981, 0.4531], ["O", 0.3312, 0.4884, 0.3715], ["Si", 0.774, 0.8906, 0.7271], ["Si", 0.1224, 0.3573, 0.6119], ["O", 0.5159, 0.5336, 0.529], ["O", 0.0645, 0.9642, 0.797], ["Be", 0.8155, 0.9207, 0.3195], ["O", 0.0751, 0.8147, 0.7223], ["O", 0.2794, 0.0478, 0.3032], ["O", 0.8048, 0.7689, 0.743], ["O", 0.8609, 0.2715, 0.892], ["O", 0.0769, 0.328, 0.4121], ["Si", 0.8973, 0.5692, 0.5386], ["O", 0.7756, 0.2762, 0.3129], ["O", 0.5217, 0.9739, 0.6113], ["O", 0.1032, 0.639, 0.66], ["O", 0.1692, 0.5926, 0.3927], ["O", 0.435, 0.0353, 0.232], ["Be", 0.9377, 0.1698, 0.7687], ["O", 0.1754, 0.1816, 0.3538], ["Si", 0.1877, 0.8314, 0.5673], ["O", 0.3777, 0.8823, 0.879], ["O", 0.6733, 0.4607, 0.6737], ["O", 0.8414, 0.39, 0.7203], ["O", 0.6659, 0.7531, 0.8289], ["O", 0.5188, 0.0774, 0.8121], ["Si", 0.5315, 0.1254, 0.6158], ["Si", 0.7292, 0.7392, 0.397], ["Si", 0.1684, 0.452, 0.3737], ["O", 0.5046, 0.6186, 0.2193], ["Si", 0.1797, 0.5788, 0.6927], ["Si", 0.2153, 0.8315, 0.8641], ["O", 0.5027, 0.9601, 0.5138], ["O", 0.9117, 0.2773, 0.7942], ["Be", 0.39, 0.9043, 0.2036], ["Si", 0.7599, 0.92, 0.8359], ["Si", 0.5041, 0.9363, 0.8373], ["O", 0.0411, 0.7186, 0.5417], ["Be", 0.3759, 0.1398, 0.5588], ["O", 0.7826, 0.5861, 0.5056], ["O", 0.0159, 0.2557, 0.5026], ["O", 0.2093, 0.2557, 0.2624], ["O", 0.7418, 0.1272, 0.4001], ["O", 0.9104, 0.7281, 0.8504], ["Si", 0.2929, 0.7578, 0.3993], ["O", 0.8144, 0.9982, 0.7793], ["O", 0.9681, 0.2592, 0.2459], ["Be", 0.5756, 0.6583, 0.5756], ["O", 0.9045, 0.9621, 0.8673], ["Be", 0.8633, 0.2073, 0.2882], ["O", 0.5452, 0.2754, 0.2835], ["Be", 0.5981, 0.1319, 0.5165], ["O", 0.0443, 0.2017, 0.7299], ["Be", 0.8044, 0.0472, 0.3767], ["Be", 0.6771, 0.1377, 0.3484], ["O", 0.9259, 0.4547, 0.5104], ["Si", 0.4693, 0.8288, 0.7334], ["O", 0.1574, 0.8754, 0.6215], ["O", 0.3122, 0.0626, 0.7531], ["Si", 0.4478, 0.646, 0.3556], ["Be", 0.0673, 0.7529, 0.6631], ["O", 0.5972, 0.6554, 0.3594], ["O", 0.0375, 0.7779, 0.3089], ["O", 0.3733, 0.1815, 0.4102], ["O", 0.8336, 0.4958, 0.9006], ["Si", 0.1656, 0.9233, 0.7657], ["O", 0.4619, 0.8193, 0.794], ["O", 0.9827, 0.3473, 0.5846], ["O", 0.6123, 0.836, 0.715], ["O", 0.9242, 0.5205, 0.8072], ["O", 0.4802, 0.9796, 0.7203], ["O", 0.1045, 0.5109, 0.7456], ["O", 0.5875, 0.1922, 0.4573], ["O", 0.442, 0.7598, 0.3922], ["Be", 0.2297, 0.0268, 0.6452], ["O", 0.8397, 0.6913, 0.3788], ["Si", 0.1269, 0.3479, 0.2642], ["O", 0.3799, 0.1171, 0.6234], ["O", 0.7997, 0.9053, 0.3819], ["O", 0.2958, 0.7697, 0.5664], ["Si", 0.3475, 0.392, 0.532], ["H", 0.6003, 0.6913, 0.2253], ["H", 0.4747, 0.47, 0.2174], ["H", 0.3336, 0.3173, 0.2344], ["H", 0.4932, 0.3403, 0.2411], ["H", 0.8312, 0.4046, 0.9012], ["H", 0.7051, 0.7084, 0.8088], ["H", 0.9529, 0.2979, 0.9051], ["H", 0.8715, 0.2678, 0.8556]]}, "definitions": "The barrier for holes is the channel's valence edge less the insulator's, and that for electrons is the insulator's conduction edge less the channel's. By our own rule, the glass's valence edge passes over one filled level for every 20 anions, which in oxides usually puts it 0.2 to 0.7 eV under the highest, and with nitrogen can put it further. Its conduction edge passes over up to as many empty levels that are spread over fewer than ten atoms.", "run_times": ["r²SCAN and HSE06 on the channel in our DFT code, 2 runs (3 to 12 atoms): 8 to 30 s each on 16 vCPUs (AMD EPYC, Intel Xeon).", "melt, quench and vibrations of the glass with PET-MAD, 6 runs (124 atoms): 3,229 to 3,577 s each on 4 vCPUs (AMD EPYC).", "r²SCAN relaxation of the glass in our DFT code, 6 runs (124 atoms): 152 to 653 s each on 16 vCPUs (AMD EPYC).", "levels of the glass in our DFT code, once with HSE06 and twice with dielectric-dependent PBE0, 6 runs (124 atoms): 196 to 462 s each on 16 vCPUs (AMD EPYC, Intel Xeon).", "melt and quench of the film with PET-MAD, 16 runs (147 atoms): 2,085 to 3,299 s each on 4 vCPUs (AMD EPYC).", "relaxation of the sheet on the film with PET-MAD and D3, 16 runs (183 atoms): 360 to 866 s each on 4 vCPUs (AMD EPYC).", "r²SCAN+rVV10 relaxation of the stack in our DFT code, 16 runs (183 atoms): 58 to 315 s each on 16 vCPUs (AMD EPYC, Intel Xeon)."]}